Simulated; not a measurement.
{"formula": "SrNi2TeO6", "space_group": "R3", "property": "electric field gradients and quadrupole couplings", "method": {"name": "r²SCAN+U (U = 2.4 eV on Ni)", "program": "our DFT code", "known_error": "In our tests on 74 crystals, none a known magnet or with a U, 83 quadrupole couplings lay typically 10% from the measured ones, but small ones can be far off, and in four salts with nearly degenerate d orbitals Fe's Mössbauer splittings were mostly 1.6 to 3 times too large."}, "notes": ["The gradients are for atoms at rest. Vzz is the tensor's principal value of largest size. A coupling is the size of eQVzz/h, for the isotope's tabulated quadrupole moment Q (Stone, IAEA, INDC(NDS)-0833, 2021). A site's number counts its element's sites in the structure's order.", "Spin–orbit coupling is left out, which can move the gradients at and beside Te. In our tests it moved some heavy elements' by next to nothing, and Bi's in Bi₂Se₃ by over half.", "The gradients are those of the magnetic state, whose order, uneven filling of the orbitals or slight distortion can give a site a gradient or an asymmetry that the structure's symmetry forbids. Where it makes a site's atoms differ, the largest is given. An NQR line leaves out the hyperfine field of that order, which would split it.", "The remaining notes are on the crystal's structure and ground state.", "In our tests on oxides of divalent Mn or Ni, the gap in r²SCAN with a U was mostly too narrow, by up to 1.8 eV.", "r²SCAN+U can choose the wrong magnetic order, or give one to a crystal that really has none."], "caution": "Some of these results are doubtful; see the notes after them.", "values": {"sites": {"Sr": {"Vzz_1e21_V_per_m2": 7.46, "asymmetry": 0.0, "isotope": "87Sr", "quadrupole_coupling_size_MHz": 55.0, "highest_NQR_line_MHz": 9.17}, "Ni1": {"Vzz_1e21_V_per_m2": 1.05, "asymmetry": 0.0, "isotope": "61Ni", "quadrupole_coupling_size_MHz": 4.09, "highest_NQR_line_MHz": 2.05}, "Ni2": {"Vzz_1e21_V_per_m2": 0.93, "asymmetry": 0.0, "isotope": "61Ni", "quadrupole_coupling_size_MHz": 3.65, "highest_NQR_line_MHz": 1.83}, "Te": {"Vzz_1e21_V_per_m2": 0.58, "asymmetry": 0.0}, "O1": {"Vzz_1e21_V_per_m2": 12.1, "asymmetry": 0.59, "Vzz_axis": "towards a neighbouring Te", "isotope": "17O", "quadrupole_coupling_size_MHz": 7.47, "highest_NQR_line_MHz": 2.12}, "O2": {"Vzz_1e21_V_per_m2": -9.23, "asymmetry": 0.78, "Vzz_axis": "at 84° to its shortest bond (to Te)", "isotope": "17O", "quadrupole_coupling_size_MHz": 5.71, "highest_NQR_line_MHz": 1.57}}}, "structure": {"cell": {"a": 5.341, "c": 14.551}, "sites": [["Sr", "3a", 0, 0, 0], ["Ni", "3a", 0, 0, 0.2124], ["Ni", "3a", 0, 0, 0.7237], ["Te", "3a", 0, 0, 0.5262], ["O", "9b", 0.0016, 0.6808, 0.462], ["O", "9b", 0.1, 0.3633, 0.281]], "relaxed_in": "r²SCAN+U (U = 2.4 eV on Ni)", "starting_structure": "a calculated one from the Open Quantum Materials Database"}, "ground_state": {"method": "r²SCAN+U", "program": "our DFT code", "energy_above_hull_meV_per_atom": 67, "magnetic_order": "ferrimagnetic"}, "notes_on_the_results": {"notes": ["By Löwdin's projections, O1's p orbital along the axis of Vzz holds 1.49 electrons, and the two across it 1.81 each on average; O2's p orbital along the axis of Vzz holds 1.84 electrons, and the two across it 1.63 each on average. These counts move charge from anions to cations, so they compare only between sites with like neighbours, and to about 0.03 electron. In our tests such counts followed large changes of a gradient, but not always those of about 10%.", "The gradient at Ni1 and Ni2 is less sure than the known error says. In our repeats of gradients over 0.3 × 10²¹ V/m² that passed our other checks, our DFT code's and VASP's sizes differed by over a quarter at 17 of 48 sites of Ni and 12 of 44 of Ir, against 4% of all others.", "The remaining notes are on the crystal's structure and ground state.", "The crystal lies 67 meV per atom above another structure of this formula, one from our own calculations in space group C2/m.", "Its opposed Ni moments are equal, as in an antiferromagnet, and it counts as ferrimagnetic only because no symmetry relates their sites."]}, "run_times": {"this_property": ["Our DFT code, r²SCAN+U single point with electric field gradients (10 atoms, 7×7×7 k-mesh, spin-polarised): 69 s on 4 vCPUs (AMD EPYC).", "Our DFT code, r²SCAN+U single point (10 atoms, 7×7×7 k-mesh, spin-polarised): 70 s on 4 vCPUs (AMD EPYC).", "Together these used 9.3 vCPU-minutes."]}}